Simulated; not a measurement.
{"formula": "RbC3O3N7", "space_group": "Pca2_1", "property": "spin–orbit splittings at the band edges", "method": {"name": "r²SCAN with spin–orbit coupling", "program": "dft", "known_error": "In our tests on 11 semiconductors with no atom heavier than tellurium, r²SCAN's split-off energies were typically 5% under the measured ones (in Carrier and Wei, arXiv:cond-mat/0403409), while its gaps are usually too narrow, and its spin splittings have had only one test against measurement (Sakano et al., arXiv:1205.3005)."}, "notes": ["The bands, and so the gap, were made self-consistent with spin–orbit coupling, with no atom moved.", "Coordinates of k are in the reciprocal axes of the conventional cell.", "The remaining notes are on the crystal's structure and ground state.", "The gap in r²SCAN is typically 20 to 30% too narrow, by our tests."], "structure": {"cell": {"a": 10.281, "b": 10.024, "c": 7.4}, "sites": [["Rb", "4a", 0.088, 0.1255, 0], ["C", "4a", 0.0268, 0.6152, 0], ["C", "4a", 0.1501, 0.6345, 0.9158], ["C", "4a", 0.2082, 0.7505, 0.8322], ["O", "4a", 0.1165, 0.2366, 0.3785], ["O", "4a", 0.1342, 0.4397, 0.0336], ["O", "4a", 0.1383, 0.2896, 0.6609], ["N", "4a", 0.0191, 0.4976, 0.0724], ["N", "4a", 0.0839, 0.2964, 0.5148], ["N", "4a", 0.1428, 0.8563, 0.7688], ["N", "4a", 0.1494, 0.8843, 0.2372], ["N", "4a", 0.1629, 0.7655, 0.3142], ["N", "4a", 0.2154, 0.5235, 0.9396], ["N", "4a", 0.2348, 0.9386, 0.7098]], "relaxed_in": "r²SCAN", "starting_structure": "a measured one from the Crystallography Open Database"}, "values": {"r²SCAN_gap_without_the_coupling_eV": 2.5, "r²SCAN_gap_with_the_coupling_eV": 2.5, "valence_top_at": "zone-boundary point k = (0, 0.5, 0)", "conduction_bottom_at": "Γ", "valence_spin_splitting_meV": 0, "valence_spin_splitting_coefficient_α_eV_Å": "under 0.05", "conduction_spin_splitting_meV": 0, "conduction_spin_splitting_coefficient_α_eV_Å": "under 0.05"}, "ground_state": {"method": "r²SCAN", "program": "dft", "energy_above_hull_meV_per_atom": 703, "magnetic_order": "none"}, "notes_on_the_results": {"notes": ["Without the coupling, neither edge is a threefold level that lies clear of the other bands, so no split-off energy is given.", "Spins at the valence edge: the band's two branches lie within 1 meV of each other. Near the zone-boundary point k = (0, 0.5, 0) they have no splitting that is linear in k, or one with a coefficient under 0.05 eV Å.", "Spins at the conduction edge: the band's two branches lie within 1 meV of each other. Near Γ they have no splitting that is linear in k, or one with a coefficient under 0.05 eV Å."]}, "run_times": {"this_property": ["r²SCAN+SOC single point with band energies (56 atoms, 3×3×3 k-mesh, with a search for the band edges over many further k-points): 4.0 min on 16 vCPUs (AMD EPYC)."]}}